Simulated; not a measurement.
{"formula": "HgReO4Cl", "space_group": "C2/m", "property": "electric field gradients and quadrupole couplings", "method": {"name": "r²SCAN+rVV10", "program": "dft", "known_error": "These runs use's own PAW data, which differ from the ground state's."}, "notes": ["The gradients are for atoms at rest. Vzz is the tensor's principal value of largest size. A coupling is the size of eQVzz/h, for the isotope's tabulated quadrupole moment Q (Stone, IAEA, INDC(NDS)-0833, 2021). A site's number counts its element's sites in the structure's order.", "Spin–orbit coupling is left out, which can move the gradients at and beside Hg and Re. In our tests it moved some heavy elements' by next to nothing, and Bi's in Bi₂Se₃ by over half.", "We haven't compared a gradient at Hg with measurement, so the known error doesn't cover it.", "The remaining notes are on the crystal's structure and ground state.", "In a crystal of molecules, the gap in r²SCAN+rVV10 was typically 35 to 45% narrower than by G₀W₀ in our tests."], "values": {"sites": {"Hg": {"Vzz_1e21_V_per_m2": -40.9, "asymmetry": 0.02, "Vzz_axis": "along its bonds to Cl and O", "isotope": "201Hg", "quadrupole_coupling_size_MHz": 383, "highest_NQR_line_MHz": 192}, "Re": {"Vzz_1e21_V_per_m2": 8.29, "asymmetry": 0.1, "isotope": "187Re", "quadrupole_coupling_size_MHz": 389, "highest_NQR_line_MHz": 116}, "O1": {"Vzz_1e21_V_per_m2": 7.16, "asymmetry": 0.36, "isotope": "17O", "quadrupole_coupling_size_MHz": 4.43, "highest_NQR_line_MHz": 1.3}, "O2": {"Vzz_1e21_V_per_m2": 3.74, "asymmetry": 0.22, "isotope": "17O", "quadrupole_coupling_size_MHz": 2.31, "highest_NQR_line_MHz": 0.688}, "O3": {"Vzz_1e21_V_per_m2": 3.03, "asymmetry": 0.53, "isotope": "17O", "quadrupole_coupling_size_MHz": 1.88, "highest_NQR_line_MHz": 0.536}, "Cl": {"Vzz_1e21_V_per_m2": 23.9, "asymmetry": 0.18, "isotope": "35Cl", "quadrupole_coupling_size_MHz": 47.3, "highest_NQR_line_MHz": 23.8}}}, "structure": {"cell": {"a": 10.869, "b": 7.512, "c": 7.371, "beta": 119.15}, "sites": [["Hg", "4i", 0.1996, 0, 0.128], ["Re", "4i", 0.3807, 0, 0.7029], ["O", "4i", 0.3526, 0, 0.4482], ["O", "4i", 0.439, 0, 0.1325], ["O", "8j", 0.1959, 0.3137, 0.2604], ["Cl", "4i", 0.0393, 0, 0.7751]], "relaxed_in": "r²SCAN+rVV10", "starting_structure": "a calculated one from the Alexandria database"}, "ground_state": {"method": "r²SCAN+rVV10", "program": "dft", "energy_above_hull_meV_per_atom": 27, "magnetic_order": "none"}, "run_times": {"this_property": ["r²SCAN+rVV10 single point with electric field gradients (14 atoms, 144 k-points): 41 s on 4 vCPUs (Intel Xeon)."]}}